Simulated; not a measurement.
{"step": "AlH2I* → AlH2* + I*", "face": "CoAl(110)", "about": "Part of a network of reactions for the thermal atomic layer deposition of CoAl on itself. The slab was cut from the crystal at rev-vdW-DF2's lattice (a = 2.839 Å), and is 6.2 Å thick, with its lowest 50% of atoms held and Al and Co outermost. It's the face that NiAl and RhAl have lowest in rev-vdW-DF2, and its surface energy is 5% above that of CoAl's own lowest, (210), at the middle of the film's range of chemical potentials. In rev-vdW-DF2's tests of this slab with Cl, CO and an adatom, a finer k-mesh than the energies' moved an energy of adsorption by up to 0.02 eV (0.8%), a wider cell (where the site was the same) by 0.006 eV (0.3%), and more held layers by 0.04 eV (1.9%), where the percentages are of those energies' mean size. The clean slab has no moment in rev-vdW-DF2, but r²SCAN+rVV10 has a magnetic state that is 41 meV an atom lower, which isn't used.", "method": "Plane-wave PAW DFT in our DFT code. rev-vdW-DF2 made the structures and vibrations, from starts that learned potentials proposed, and r²SCAN+rVV10, optB88-vdW and RPBE are single points on those structures. optB88-vdW is close kin to rev-vdW-DF2, so their agreement shows little, and RPBE has no dispersion, so it binds large fragments too weakly. A star marks what is adsorbed. Each fragment is alone in its cell on a clean face, where a film that grows is crowded and rough. Energies are electronic, with no zero-point energy unless they say so. The slab is Al32Co32, with its lowest 32 atoms held, in a cell of 0.91 nm² by 22.5 Å, with a dipole correction. Its k-mesh is 2×2 shifted for structures and 3×3 shifted for energies, which are extrapolated from a Gaussian smearing of 0.2 eV. Each energy had a search for lower electronic states. rev-vdW-DF2's also tested for a magnet, and the other methods have spin only where it found one. Wavenumbers are with the slab held still, so by the reduced mass the stretch of a bond to one of its atoms is too low, by up to about half where that atom is much the lighter. Reactants and products are each at their lowest found, and apart, from runs that aren't among those timed here. Free molecules and solids were relaxed in rev-vdW-DF2 too, in cells and meshes of their own, and each method has one cutoff for them and the slab. Atoms count as bonded within 1.22 times the sum of their covalent radii plus 0.1 Å, and hollows of different stacking aren't told apart.", "search": "The learned potential PET-MAD began 36 scans and 80 guesses with the bonds half made, and refined the lowest, which it also tried at 24 other places. Another learned potential climbed from 32 copies of the lowest tops. DFT tried 2 of the lowest paths, and a lower one may exist. Moves between sites and conformers are taken to be faster than the step. One calculator jumped between all these structures, which is the likely cause of any warning on its trajectory's energy.", "known_errors": ["Against 15 barriers of small molecules on Ru, Rh, Ir and NiAl, derived from measurements (three are those of functionals that match molecular beams, one of them RPBE), the mean absolute error was 0.41 eV (46% of the mean size) in rev-vdW-DF2, 0.50 (55%) in r²SCAN+rVV10, 0.35 (39%) in optB88-vdW and 0.16 (18%) in RPBE. On average rev-vdW-DF2 put the 7 from the gas 0.56 eV (77%) too low, the 5 splittings on the surface 0.29 eV (31%) too low and the 3 recombinations 0.28 eV (22%) too high. In rev-vdW-DF2, 29 differences between them of over 0.2 eV (0.87 on average) were 58% off, and 86% had the right sign. So rev-vdW-DF2 missed our pass mark (0.2 eV and 25%, with differences under 50% off and 85% right in sign). RPBE met it. Trends between faces are barely tested. No measured case had a halogen, a precursor or a large ligand, or was on Mo or a silicide.", "In all 26 whole reactions that were checked against tabulated enthalpies (of metal halides, carbonyls and RuO₄), all four methods put the way from the gaseous precursor to the film too far uphill, by a mean 1.6 to 1.9 eV a molecule (47% to 57% of the mean size). Their spread doesn't show this error, and how it's shared among the steps is unknown.", "A random 162 steps were searched again on PET-MAD alone, about three times as hard and from another seed. In rev-vdW-DF2 its top was over 0.1 eV lower (about 14% of a typical barrier) in 24, and that much higher in 11. Only 10 of the lower ones were converged saddles that lead to the products, and those were at most 0.5 eV lower.", "As a test of the program alone, VASP made r²SCAN+rVV10 single points on the same structures for 1099 steps of smaller fragments without spin. Its barriers differed from our DFT code's by a mean 0.004 eV (0.6% of their mean size), and by at most 0.03."], "outcome": "The top is a saddle that was converged on DFT's forces, with a negative curvature along its mode. DFT relaxations from its two sides gave the structures before and after it. Those could stop at 0.05 eV/Å, so either may be a shelf and no true minimum. The saddle's mode hardly changes the reacting Al–I distance, so it's mainly another motion, such as a turn, a slide or an approach to the slab.", "top_above_the_reactants_eV": {"rev-vdW-DF2": 0.87, "r²SCAN+rVV10": 1.05, "optB88-vdW": 0.78, "RPBE": 0.9, "range": "0.27 eV, 30% of their mean size (0.27 eV without RPBE)"}, "top_above_the_free_molecule_eV": {"rev-vdW-DF2": -2.75, "r²SCAN+rVV10": -3.08, "optB88-vdW": -2.66, "RPBE": -2.09, "range": "0.99 eV, 37% of their mean size (0.42 eV without RPBE)", "signs": "agree"}, "reaction_energy_eV": {"rev-vdW-DF2": -0.18, "r²SCAN+rVV10": -0.17, "optB88-vdW": -0.16, "RPBE": 0.08, "range": "0.26 eV, 176% of their mean size (0.02 eV without RPBE)", "signs": "differ, but only by RPBE's"}, "rates": {"about": "By transition-state theory, at kT/h over the highest in free energy of the top and the two sides, with no tunnelling, diffusion or count of equivalent paths. Where two fragments meet, a constant is per site, and is to be multiplied by both coverages. The adsorbate's atoms vibrate harmonically on a rigid slab, with imaginary modes and those under 50 cm⁻¹ raised to that, which understates the entropy of what is loosely bound.", "°C": [200, 300, 400], "forward": {"rev-vdW-DF2_zero_point_change_to_the_top_eV": 0.02, "rev-vdW-DF2_prefactor_over_the_top_at_300_°C_per_s": "8.8e+11", "log10_rate_constant_per_s": {"rev-vdW-DF2": [2.5, 4.2, 5.3], "r²SCAN+rVV10": [0.6, 2.5, 3.9], "optB88-vdW": [3.5, 5.0, 6.0], "RPBE": [2.2, 3.9, 5.1], "range": [2.9, 2.5, 2.1], "range_without_RPBE": [2.9, 2.5, 2.1]}}, "backward": {"rev-vdW-DF2_zero_point_change_to_the_top_eV": -0.01, "rev-vdW-DF2_prefactor_over_the_top_at_300_°C_per_s": "2.0e+12", "log10_rate_constant_per_s": {"rev-vdW-DF2": [1.3, 3.2, 4.6], "r²SCAN+rVV10": [-0.7, 1.6, 3.2], "optB88-vdW": [2.4, 4.1, 5.3], "RPBE": [3.7, 5.2, 6.2], "range": [4.4, 3.6, 3.0], "range_without_RPBE": [3.1, 2.5, 2.1]}}, "from_the_gas": {"about": "Of an ideal gas that is trapped at every collision, and then either leaves or takes this step, on 15 sites a nm².", "collisions_per_site_and_s_at_10_Pa": [6500.0, 5900.0, 5400.0], "log10_chance_per_collision": {"rev-vdW-DF2": [0.0, 0.0, 0.0], "r²SCAN+rVV10": [0.0, 0.0, 0.0], "optB88-vdW": [0.0, 0.0, 0.0], "RPBE": [0.0, 0.0, 0.0], "range": [0.0, 0.0, 0.0], "range_without_RPBE": [0.0, 0.0, 0.0]}}}, "in_rev-vdW-DF2": {"apart": {"AlH2I*": "Al to 2 Al and 2 Co; H to 1 Co (×2)", "AlH2*": "Al to 2 Al and 2 Co; H to 1 Co", "I*": "I to 2 Al and 2 Co"}, "along_the_path": {"before": {"eV_against_the_top_on_the_structures_mesh": -0.07, "parting_Al1–I4_Å": 2.5, "bonded": "Al to 2 Al and 2 Co; H to 1 Co; H to 1 Al"}, "top": {"eV_against_the_top_on_the_structures_mesh": 0.0, "parting_Al1–I4_Å": 2.54, "bonded": "Al to 2 Al and 2 Co; H to 1 Co"}, "after": {"eV_against_the_top_on_the_structures_mesh": -1.06, "parting_Al1–I4_Å": 3.72, "bonded": "Al to 2 Al and 2 Co; H to 1 Co; I to 2 Al and 2 Co"}}, "at_the_top": {"bonds_to_the_slab_Å": {"Al1–Co(s)": [2.44, 2.45], "Al1–Al(s)": [2.67, 2.86], "H2–Co(s)": [1.53]}, "own_bonds_Å": {"Al1–H2": 1.96, "Al1–H3": 1.64, "Al1–I4": 2.54}, "bader_charge_e": 0.13, "bader_charges_e": {"Al1": 1.92, "H2": -0.38, "H3": -0.72, "I4": -0.68}, "work_function_eV": {"clean": 5.0, "with_it": 5.37}, "d_band_centre_of_the_bonded_atoms_when_clean_eV": -0.72, "largest_move_of_a_slab_atom_Å": 0.09, "wavenumbers_cm-1": "36i 23 79 143 210 282 323 449 526 695 1644 1755", "structure_Å": "Al1 0.00 0.00 1.84; H2 -1.07 -1.57 1.36; H3 -1.28 0.90 2.34; I4 1.55 -1.00 3.58; Al(s) 1.76 -1.28 -0.02; Al(s) -1.62 1.11 0.03; Co(s) -0.75 -1.29 -0.11; Co(s) 0.89 1.04 -0.18"}}, "notes": ["No barrier was sought between the gas and its adsorbed state."], "run_times": ["a search for a fragment's poses with the learned potential PET-MAD (68 atoms): 162 s on 16 vCPUs (AMD EPYC).", "a search for a step's saddles with the learned potential PET-MAD (68 atoms): 2,857 s on 16 vCPUs (AMD EPYC).", "rev-vdW-DF2 search for a saddle and its ends in our DFT code, with the learned potential PET-MAD choosing the steps, 2 runs (68 atoms): 290 to 1,705 s each on 16 vCPUs (AMD EPYC).", "rev-vdW-DF2 relaxation of a slab in our DFT code (64 atoms): 17 s on 16 vCPUs (AMD EPYC).", "rev-vdW-DF2 single point on a slab in our DFT code, with a search for lower electronic states, 3 runs (64 to 68 atoms): 11 to 333 s each on 16 vCPUs (AMD EPYC).", "r²SCAN+rVV10 single point on a slab in our DFT code, with a search for lower electronic states, 2 runs (64 to 68 atoms): 62 to 156 s each on 16 vCPUs (AMD EPYC).", "optB88-vdW single point on a slab in our DFT code, with a search for lower electronic states, 2 runs (64 to 68 atoms): 23 to 27 s each on 16 vCPUs (AMD EPYC).", "RPBE single point on a slab in our DFT code, with a search for lower electronic states, 2 runs (64 to 68 atoms): 15 to 33 s each on 16 vCPUs (AMD EPYC).", "searches for saddles and their ends with a learned potential, and not DFT (68 atoms): 6 s on one shared H100.", "rev-vdW-DF2 force constants of an adsorbate by finite differences in our DFT code (68 atoms): 240 s on 16 vCPUs (AMD EPYC)."]}